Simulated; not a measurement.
{"formula": "BiSb3O9", "space_group": "P2_1/m", "property": "point defect", "of": {"defect": "N on O's site", "site": ["O", "4f", 0.272, 0.5352, 0.4717]}, "method": {"name": "HSE06 supercell at one k-point, with the atoms held where r²SCAN left them after a search in PBEsol, and corrected for its size", "program": "VASP 6.6.1, with our DFT code for the band gap and the permittivities, and pydefect 0.10.1 for the correction"}, "notes": ["Only the nearest neighbours are listed, so longer bonds may be left out.", "In such a compound of Bi, HSE06's gap may be too wide as well as too narrow, and the levels' depths err with it."], "caution": "Some of these results are doubtful; see the notes after them.", "values": {"host_band_gap_eV": 3.68, "stable_charges": null, "transition_levels": [{"charges": "+3/0", "above_valence_band_eV": null, "below_conduction_band_eV": null}, {"charges": "0/-1", "above_valence_band_eV": 0.95, "below_conduction_band_eV": 2.73}]}, "structure": {"cell": {"a": 5.456, "b": 7.516, "c": 8.077, "beta": 93.85}, "sites": [["Bi", "2e", 0.0461, 0.25, 0.4316], ["Sb", "2a", 0, 0, 0], ["Sb", "4f", 0.4704, 0.0052, 0.6993], ["O", "2e", 0.1052, 0.25, 0.9909], ["O", "2e", 0.3519, 0.25, 0.6628], ["O", "2e", 0.4204, 0.25, 0.3072], ["O", "4f", 0.1514, 0.5555, 0.7826], ["O", "4f", 0.272, 0.5352, 0.4717], ["O", "4f", 0.3161, 0.5615, 0.1155]], "relaxed_in": "r²SCAN", "starting_structure": "a calculated one from the Alexandria database"}, "ground_state": {"method": "r²SCAN", "program": "our DFT code", "energy_above_hull_meV_per_atom": 2, "magnetic_order": "none"}, "notes_on_the_results": {"notes": ["Charges from +3 to −1 were calculated, in a supercell of 104 atoms whose images lie 11.0 Å apart. There, at one mean-value k-point, away from Γ, VASP relaxed 19 defect structures with PBEsol, and then, with r²SCAN, the best at each charge that the defect held. A relaxation stops, often at its first step in the second functional, once it is predicted to gain under 4 meV more in the first or 8 meV in the second, and that gain is counted. One that runs out of steps may have up to 50 meV left. The size correction (after Kumagai and Oba) uses a static permittivity of 15 to 25 by axis. Of three sites it is on the one that is lowest at a charge of −1, by 0.21 and 1.39 eV in PBEsol. Its other charges were started only there, and on another site its levels may differ. Of the six sites that O has, only three were calculated.", "VASP then ran HSE06 on six of the defect's structures and on the perfect cell, with the atoms held. Those are the states that were stable in r²SCAN or might become so, and the hybrid hasn't tested any other charge. The valence-band top is the perfect cell's highest level, moved by r²SCAN's step from its k-point to the true top, and the gap of 3.7 eV is HSE06's by our DFT code. These values leave out spin–orbit coupling, which narrows the ground state's gap by 0.05 eV.", "The study in r²SCAN has these doubts. The closed shell at a charge of +1 came out unstable beside a stable open one, from whose structure it wasn't started. So a lower form or spin of it may have been missed, and its energy and levels aren't settled. The hybrid ran only on its structures, so a level beside a charge of +1 isn't settled here either.", "As the Fermi level rises through the gap, the defect's charge seems to go from +3 to 0, then −1. (+3/0) isn't settled, and came out 0.90 eV above the valence-band top and 2.78 eV below the conduction-band bottom. It takes more than one electron at once (negative U), and there the charge +2 lies 0.36 eV higher and +1 lies 0.93 eV higher. (0/−1) lies 0.95 eV above the valence-band top and 2.73 eV below the conduction-band bottom.", "Counting from the valence-band top, the study from r²SCAN's energies, in the same gap, has (+3/0) at 0.93 eV; (0/−1) at 1.11 eV. Not all of that study's levels are settled.", "At a charge of −1, it has 2 Sb at 2.05 to 2.07 Å and 2 Bi at 2.34 to 2.40 Å, where O had 2 Sb at 2.05 to 2.09 Å and 2 Bi at 2.48 to 2.53 Å. At a charge of 0, with one unpaired electron and 65% of the atoms' spin on one N, it has 2 Sb at 2.08 to 2.11 Å and 2 Bi at 2.47 to 2.50 Å, where O had 2 Sb at 2.05 to 2.09 Å and 2 Bi at 2.48 to 2.53 Å. At a charge of +3, it has 1 O at 1.22 Å and 1 Sb at 2.11 Å, where O had 2 Sb at 2.05 to 2.09 Å and 2 Bi at 2.48 to 2.53 Å (of which 2 Bi are now 2.78 to 3.84 Å away and 1 Sb is now 3.06 Å away), and lies 1.3 Å off the site, and 2 Sb atoms have moved 0.9 to 1.0 Å away from the defect's site.", "The remaining notes are on the crystal's structure and ground state.", "Without spin–orbit coupling, a wide gap in r²SCAN of an oxide of Bi is typically within about 10% of the measured edge of absorption."], "on_the_method": {"known_error": "Only two deep acceptors' levels were checked, which were 0.06 and 0.13 eV deeper than measured."}}, "run_times": {"this_property": ["Our DFT code, HSE06 single point with band energies (26 atoms, 36 k-points, bands at 3 k-points): 3.5 min on 16 vCPUs (AMD EPYC).", "Our DFT code, r²SCAN single point with band energies (26 atoms, 72 k-points, bands at 4 k-points): 11 s on 16 vCPUs (AMD EPYC).", "Our DFT code, r²SCAN DFPT Γ-point phonons, permittivity and Born charges with their ground state (26 atoms, 48 k-points, further k-points of its own for the field's response): 89 s on 16 vCPUs (AMD EPYC).", "pydefect, finite-size charge corrections, 31 runs: 2 to 4 s each on 4 vCPUs, summing to 86 s.", "Its runs, timed or not, include those on the perfect crystal, and the semilocal search for the defect's structures."]}}